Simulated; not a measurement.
{"series": "dissociative adsorption, as the reaction changes (crystal: Si₀.₇₅Ge₀.₂₅; face: (001)-2×1; cover of the other sites: H; strain: that of growth on Si; at the two atoms of one dimer (bare Ge and bare Ge))", "what_changes": "the reaction", "about": "These values are gathered from the members' own records, and the series may have further members that aren't given here. A pair of members is compared in the methods that have both. The methods disagree on it if two put it in opposite orders, each by more than any stated margin, and it's otherwise too close to tell if one is within that margin. Signs are counted likewise. A percentage is null where the mean size is within the margin. Agreement between methods doesn't show that they're right.", "quantities": [{"quantity": "the barrier from the lowest earlier minimum on the surface to the saddle, in eV", "methods_and_checks": ["Plane-wave PAW DFT on slabs in the DFT code, with no zero-point terms. A learned potential proposed the structures, r²SCAN+rVV10 converged them, and any other method is a single point on those. This sort of step missed our check against measurements. Against 3 measured activation energies of hydrides' and HCl's sticking on Si(001) and Ge(001), with zero-point terms added and the lowest of our mechanisms for each, r²SCAN+rVV10 was off by 0.33 eV on average (98% of their mean size), and too low in each. On the same structures the error was 0.26 eV (77%) in HSE06-D3(BJ), 0.21 eV (62%) in rev-vdW-DF2, 0.19 eV (57%) in RPBE. An apparent activation energy of sticking is only a rough measure of the saddle's energy from the gas. RPBE has no dispersion term, so can put a state that dispersion binds, as it does a large adsorbed molecule, far too high. The methods' agreement is therefore also counted without it. A value “on a cluster” is a hybrid's on the slab, corrected to the named method on a cluster that is cut from it, and so isn't independent of that hybrid's."], "members": [{"member": "B₂H₆(g) → BH₃* + BH₃(g)", "note": "Only a part of the step has a saddle."}, {"member": "Ge₂H₆(g) → GeH₃* + GeH₃*", "note": "Its own record lists a doubt.", "r²SCAN+rVV10": 0.88, "HSE06-D3(BJ)": 0.95, "rev-vdW-DF2": 0.89, "RPBE": 0.74, "ωB97M-V on a cluster": 1.13}, {"member": "SiHCl₃(g) → SiHCl₂* + Cl*", "r²SCAN+rVV10": 0.39, "HSE06-D3(BJ)": 0.39, "rev-vdW-DF2": 0.46, "RPBE": 0.55, "ωB97M-V on a cluster": 0.5}, {"member": "SiH₂Cl₂(g) → SiH₂Cl* + Cl*", "r²SCAN+rVV10": 0.32, "HSE06-D3(BJ)": 0.33, "rev-vdW-DF2": 0.43, "RPBE": 0.5, "ωB97M-V on a cluster": 0.47}, {"member": "Si₂H₆(g) → SiH₃* + SiH₃*", "r²SCAN+rVV10": 0.36, "HSE06-D3(BJ)": 0.28, "rev-vdW-DF2": 0.38, "RPBE": 0.65, "ωB97M-V on a cluster": 0.35}], "agreement": {"margin": 0.03, "all methods but RPBE and ωB97M-V on a cluster": {"on_each_member's_sign": {"agree": 4, "disagree": 0}, "on_each_pair's_order": {"agree": 3, "disagree": 1, "too_close_to_tell": 2}}, "all methods": {"on_each_member's_sign": {"agree": 4, "disagree": 0}, "on_each_pair's_order": {"agree": 3, "disagree": 2, "too_close_to_tell": 1}}, "HSE06-D3(BJ) against r²SCAN+rVV10": {"on_each_member's_sign": {"agree": 4, "disagree": 0}, "on_each_pair's_order": {"agree": 4, "disagree": 1, "too_close_to_tell": 1}, "mean_difference": 0.0, "mean_absolute_difference_as_percent_of_the_mean_size": 8.2, "mean_absolute_difference_in_changes_between_members_as_percent_of_their_mean_size": 26.9}, "rev-vdW-DF2 against r²SCAN+rVV10": {"on_each_member's_sign": {"agree": 4, "disagree": 0}, "on_each_pair's_order": {"agree": 3, "disagree": 1, "too_close_to_tell": 2}, "mean_difference": 0.0525, "mean_absolute_difference_as_percent_of_the_mean_size": 10.8, "mean_absolute_difference_in_changes_between_members_as_percent_of_their_mean_size": 20.5}, "RPBE against r²SCAN+rVV10": {"on_each_member's_sign": {"agree": 4, "disagree": 0}, "on_each_pair's_order": {"agree": 5, "disagree": 0, "too_close_to_tell": 1}, "mean_difference": 0.123, "mean_absolute_difference_as_percent_of_the_mean_size": 39.5, "mean_absolute_difference_in_changes_between_members_as_percent_of_their_mean_size": 76.6}, "ωB97M-V on a cluster against r²SCAN+rVV10": {"on_each_member's_sign": {"agree": 4, "disagree": 0}, "on_each_pair's_order": {"agree": 3, "disagree": 1, "too_close_to_tell": 2}, "mean_difference": 0.125, "mean_absolute_difference_as_percent_of_the_mean_size": 26.7, "mean_absolute_difference_in_changes_between_members_as_percent_of_their_mean_size": 48.0}}}, {"quantity": "the largest rise on the whole way from the reactants to the products, any desorption included, in eV", "methods_and_checks": ["Plane-wave PAW DFT on slabs in the DFT code, with no zero-point terms. A learned potential proposed the structures, r²SCAN+rVV10 converged them, and any other method is a single point on those. This sort of step missed our check against measurements. Against 3 measured activation energies of hydrides' and HCl's sticking on Si(001) and Ge(001), with zero-point terms added and the lowest of our mechanisms for each, r²SCAN+rVV10 was off by 0.33 eV on average (98% of their mean size), and too low in each. On the same structures the error was 0.26 eV (77%) in HSE06-D3(BJ), 0.21 eV (62%) in rev-vdW-DF2, 0.19 eV (57%) in RPBE. An apparent activation energy of sticking is only a rough measure of the saddle's energy from the gas. RPBE has no dispersion term, so can put a state that dispersion binds, as it does a large adsorbed molecule, far too high. The methods' agreement is therefore also counted without it. A value “on a cluster” is a hybrid's on the slab, corrected to the named method on a cluster that is cut from it, and so isn't independent of that hybrid's."], "members": [{"member": "B₂H₆(g) → BH₃* + BH₃(g)", "r²SCAN+rVV10": 0.81, "HSE06-D3(BJ)": 0.92, "rev-vdW-DF2": 0.98, "RPBE": 0.93, "ωB97M-V on a cluster": 0.8}, {"member": "Ge₂H₆(g) → GeH₃* + GeH₃*", "note": "Its own record lists a doubt.", "r²SCAN+rVV10": 0.88, "HSE06-D3(BJ)": 0.95, "rev-vdW-DF2": 0.89, "RPBE": 1.0, "ωB97M-V on a cluster": 1.13}, {"member": "SiHCl₃(g) → SiHCl₂* + Cl*", "r²SCAN+rVV10": 0.39, "HSE06-D3(BJ)": 0.39, "rev-vdW-DF2": 0.46, "RPBE": 0.7, "ωB97M-V on a cluster": 0.5}, {"member": "SiH₂Cl₂(g) → SiH₂Cl* + Cl*", "r²SCAN+rVV10": 0.32, "HSE06-D3(BJ)": 0.33, "rev-vdW-DF2": 0.43, "RPBE": 0.58, "ωB97M-V on a cluster": 0.47}, {"member": "Si₂H₆(g) → SiH₃* + SiH₃*", "r²SCAN+rVV10": 0.36, "HSE06-D3(BJ)": 0.28, "rev-vdW-DF2": 0.38, "RPBE": 0.86, "ωB97M-V on a cluster": 0.35}], "agreement": {"margin": 0.03, "all methods but RPBE and ωB97M-V on a cluster": {"on_each_member's_sign": {"agree": 5, "disagree": 0}, "on_each_pair's_order": {"agree": 6, "disagree": 2, "too_close_to_tell": 2}}, "all methods": {"on_each_member's_sign": {"agree": 5, "disagree": 0}, "on_each_pair's_order": {"agree": 6, "disagree": 3, "too_close_to_tell": 1}}, "HSE06-D3(BJ) against r²SCAN+rVV10": {"on_each_member's_sign": {"agree": 5, "disagree": 0}, "on_each_pair's_order": {"agree": 7, "disagree": 1, "too_close_to_tell": 2}, "mean_difference": 0.022, "mean_absolute_difference_as_percent_of_the_mean_size": 9.8, "mean_absolute_difference_in_changes_between_members_as_percent_of_their_mean_size": 28.7}, "rev-vdW-DF2 against r²SCAN+rVV10": {"on_each_member's_sign": {"agree": 5, "disagree": 0}, "on_each_pair's_order": {"agree": 6, "disagree": 2, "too_close_to_tell": 2}, "mean_difference": 0.076, "mean_absolute_difference_as_percent_of_the_mean_size": 13.8, "mean_absolute_difference_in_changes_between_members_as_percent_of_their_mean_size": 26.1}, "RPBE against r²SCAN+rVV10": {"on_each_member's_sign": {"agree": 5, "disagree": 0}, "on_each_pair's_order": {"agree": 9, "disagree": 0, "too_close_to_tell": 1}, "mean_difference": 0.262, "mean_absolute_difference_as_percent_of_the_mean_size": 47.5, "mean_absolute_difference_in_changes_between_members_as_percent_of_their_mean_size": 60.5}, "ωB97M-V on a cluster against r²SCAN+rVV10": {"on_each_member's_sign": {"agree": 5, "disagree": 0}, "on_each_pair's_order": {"agree": 7, "disagree": 1, "too_close_to_tell": 2}, "mean_difference": 0.098, "mean_absolute_difference_as_percent_of_the_mean_size": 19.2, "mean_absolute_difference_in_changes_between_members_as_percent_of_their_mean_size": 43.3}}}, {"quantity": "the saddle's energy from the gas, in eV", "methods_and_checks": ["Plane-wave PAW DFT on slabs in the DFT code, with no zero-point terms. A learned potential proposed the structures, r²SCAN+rVV10 converged them, and any other method is a single point on those. This sort of step missed our check against measurements. Against 3 measured activation energies of hydrides' and HCl's sticking on Si(001) and Ge(001), with zero-point terms added and the lowest of our mechanisms for each, r²SCAN+rVV10 was off by 0.33 eV on average (98% of their mean size), and too low in each. On the same structures the error was 0.26 eV (77%) in HSE06-D3(BJ), 0.21 eV (62%) in rev-vdW-DF2, 0.19 eV (57%) in RPBE. An apparent activation energy of sticking is only a rough measure of the saddle's energy from the gas. RPBE has no dispersion term, so can put a state that dispersion binds, as it does a large adsorbed molecule, far too high. The methods' agreement is therefore also counted without it. A value “on a cluster” is a hybrid's on the slab, corrected to the named method on a cluster that is cut from it, and so isn't independent of that hybrid's."], "members": [{"member": "B₂H₆(g) → BH₃* + BH₃(g)", "note": "Only a part of the step has a saddle."}, {"member": "Ge₂H₆(g) → GeH₃* + GeH₃*", "note": "Its own record lists a doubt.", "r²SCAN+rVV10": 0.36, "HSE06-D3(BJ)": 0.24, "rev-vdW-DF2": 0.4, "RPBE": 1.0, "ωB97M-V on a cluster": 0.5}, {"member": "SiHCl₃(g) → SiHCl₂* + Cl*", "r²SCAN+rVV10": -0.01, "HSE06-D3(BJ)": -0.15, "rev-vdW-DF2": 0.07, "RPBE": 0.7, "ωB97M-V on a cluster": -0.03}, {"member": "SiH₂Cl₂(g) → SiH₂Cl* + Cl*", "r²SCAN+rVV10": -0.09, "HSE06-D3(BJ)": -0.2, "rev-vdW-DF2": 0.04, "RPBE": 0.58, "ωB97M-V on a cluster": -0.06}, {"member": "Si₂H₆(g) → SiH₃* + SiH₃*", "r²SCAN+rVV10": -0.07, "HSE06-D3(BJ)": -0.32, "rev-vdW-DF2": -0.02, "RPBE": 0.86, "ωB97M-V on a cluster": -0.19}], "agreement": {"margin": 0.03, "all methods but RPBE and ωB97M-V on a cluster": {"on_each_member's_sign": {"agree": 1, "disagree": 2, "too_close_to_tell": 1}, "on_each_pair's_order": {"agree": 4, "disagree": 0, "too_close_to_tell": 2}}, "all methods": {"on_each_member's_sign": {"agree": 1, "disagree": 3}, "on_each_pair's_order": {"agree": 3, "disagree": 2, "too_close_to_tell": 1}}, "HSE06-D3(BJ) against r²SCAN+rVV10": {"on_each_member's_sign": {"agree": 3, "disagree": 0, "too_close_to_tell": 1}, "on_each_pair's_order": {"agree": 5, "disagree": 0, "too_close_to_tell": 1}, "mean_difference": -0.155, "mean_absolute_difference_as_percent_of_the_mean_size": 117.0, "mean_absolute_difference_in_changes_between_members_as_percent_of_their_mean_size": 31.2}, "rev-vdW-DF2 against r²SCAN+rVV10": {"on_each_member's_sign": {"agree": 1, "disagree": 1, "too_close_to_tell": 2}, "on_each_pair's_order": {"agree": 4, "disagree": 0, "too_close_to_tell": 2}, "mean_difference": 0.075, "mean_absolute_difference_as_percent_of_the_mean_size": 56.6, "mean_absolute_difference_in_changes_between_members_as_percent_of_their_mean_size": 21.3}, "RPBE against r²SCAN+rVV10": {"on_each_member's_sign": {"agree": 1, "disagree": 2, "too_close_to_tell": 1}, "on_each_pair's_order": {"agree": 4, "disagree": 1, "too_close_to_tell": 1}, "mean_difference": 0.737, "mean_absolute_difference_as_percent_of_the_mean_size": 556.6, "mean_absolute_difference_in_changes_between_members_as_percent_of_their_mean_size": 64.5}, "ωB97M-V on a cluster against r²SCAN+rVV10": {"on_each_member's_sign": {"agree": 3, "disagree": 0, "too_close_to_tell": 1}, "on_each_pair's_order": {"agree": 4, "disagree": 0, "too_close_to_tell": 2}, "mean_difference": 0.0075, "mean_absolute_difference_as_percent_of_the_mean_size": 58.5, "mean_absolute_difference_in_changes_between_members_as_percent_of_their_mean_size": 58.9}}}, {"quantity": "the adsorption energy, in eV", "methods_and_checks": ["Plane-wave PAW DFT on slabs in the DFT code, with no zero-point terms. A learned potential proposed the structures, r²SCAN+rVV10 converged them, and any other method is a single point on those. This sort of step missed our check against measurements. Against 3 measured activation energies of hydrides' and HCl's sticking on Si(001) and Ge(001), with zero-point terms added and the lowest of our mechanisms for each, r²SCAN+rVV10 was off by 0.33 eV on average (98% of their mean size), and too low in each. On the same structures the error was 0.26 eV (77%) in HSE06-D3(BJ), 0.21 eV (62%) in rev-vdW-DF2, 0.19 eV (57%) in RPBE. An apparent activation energy of sticking is only a rough measure of the saddle's energy from the gas. RPBE has no dispersion term, so can put a state that dispersion binds, as it does a large adsorbed molecule, far too high. The methods' agreement is therefore also counted without it. A value “on a cluster” is a hybrid's on the slab, corrected to the named method on a cluster that is cut from it, and so isn't independent of that hybrid's."], "members": [{"member": "B₂H₆(g) → BH₃* + BH₃(g)", "r²SCAN+rVV10": -0.3, "HSE06-D3(BJ)": -0.37, "rev-vdW-DF2": -0.28, "RPBE": 0.08, "ωB97M-V on a cluster": -0.35}, {"member": "Ge₂H₆(g) → GeH₃* + GeH₃*", "note": "Its own record lists a doubt.", "r²SCAN+rVV10": -0.52, "HSE06-D3(BJ)": -0.72, "rev-vdW-DF2": -0.49, "RPBE": 0.26, "ωB97M-V on a cluster": -0.63}, {"member": "SiHCl₃(g) → SiHCl₂* + Cl*", "r²SCAN+rVV10": -0.4, "HSE06-D3(BJ)": -0.54, "rev-vdW-DF2": -0.39, "RPBE": 0.15, "ωB97M-V on a cluster": -0.54}, {"member": "SiH₂Cl₂(g) → SiH₂Cl* + Cl*", "r²SCAN+rVV10": -0.41, "HSE06-D3(BJ)": -0.53, "rev-vdW-DF2": -0.39, "RPBE": 0.08, "ωB97M-V on a cluster": -0.53}, {"member": "Si₂H₆(g) → SiH₃* + SiH₃*", "r²SCAN+rVV10": -0.43, "HSE06-D3(BJ)": -0.6, "rev-vdW-DF2": -0.4, "RPBE": 0.21, "ωB97M-V on a cluster": -0.54}], "agreement": {"margin": 0.03, "all methods but RPBE and ωB97M-V on a cluster": {"on_each_member's_sign": {"agree": 5, "disagree": 0}, "on_each_pair's_order": {"agree": 7, "disagree": 0, "too_close_to_tell": 3}}, "all methods": {"on_each_member's_sign": {"agree": 0, "disagree": 5}, "on_each_pair's_order": {"agree": 0, "disagree": 8, "too_close_to_tell": 2}}, "HSE06-D3(BJ) against r²SCAN+rVV10": {"on_each_member's_sign": {"agree": 5, "disagree": 0}, "on_each_pair's_order": {"agree": 7, "disagree": 0, "too_close_to_tell": 3}, "mean_difference": -0.14, "mean_absolute_difference_as_percent_of_the_mean_size": 34.0, "mean_absolute_difference_in_changes_between_members_as_percent_of_their_mean_size": 66.0}, "rev-vdW-DF2 against r²SCAN+rVV10": {"on_each_member's_sign": {"agree": 5, "disagree": 0}, "on_each_pair's_order": {"agree": 7, "disagree": 0, "too_close_to_tell": 3}, "mean_difference": 0.022, "mean_absolute_difference_as_percent_of_the_mean_size": 5.3, "mean_absolute_difference_in_changes_between_members_as_percent_of_their_mean_size": 10.6}, "RPBE against r²SCAN+rVV10": {"on_each_member's_sign": {"agree": 0, "disagree": 5}, "on_each_pair's_order": {"agree": 0, "disagree": 6, "too_close_to_tell": 4}, "mean_difference": 0.568, "mean_absolute_difference_as_percent_of_the_mean_size": 137.9, "mean_absolute_difference_in_changes_between_members_as_percent_of_their_mean_size": 202.1}, "ωB97M-V on a cluster against r²SCAN+rVV10": {"on_each_member's_sign": {"agree": 5, "disagree": 0}, "on_each_pair's_order": {"agree": 7, "disagree": 0, "too_close_to_tell": 3}, "mean_difference": -0.106, "mean_absolute_difference_as_percent_of_the_mean_size": 25.7, "mean_absolute_difference_in_changes_between_members_as_percent_of_their_mean_size": 40.4}}}, {"quantity": "the reaction energy, in eV", "methods_and_checks": ["Plane-wave PAW DFT on slabs in the DFT code, with no zero-point terms. A learned potential proposed the structures, r²SCAN+rVV10 converged them, and any other method is a single point on those. This sort of step missed our check against measurements. Against 3 measured activation energies of hydrides' and HCl's sticking on Si(001) and Ge(001), with zero-point terms added and the lowest of our mechanisms for each, r²SCAN+rVV10 was off by 0.33 eV on average (98% of their mean size), and too low in each. On the same structures the error was 0.26 eV (77%) in HSE06-D3(BJ), 0.21 eV (62%) in rev-vdW-DF2, 0.19 eV (57%) in RPBE. An apparent activation energy of sticking is only a rough measure of the saddle's energy from the gas. RPBE has no dispersion term, so can put a state that dispersion binds, as it does a large adsorbed molecule, far too high. The methods' agreement is therefore also counted without it. A value “on a cluster” is a hybrid's on the slab, corrected to the named method on a cluster that is cut from it, and so isn't independent of that hybrid's."], "members": [{"member": "B₂H₆(g) → BH₃* + BH₃(g)", "r²SCAN+rVV10": 0.52, "HSE06-D3(BJ)": 0.55, "rev-vdW-DF2": 0.7, "RPBE": 0.93, "ωB97M-V on a cluster": 0.45}, {"member": "Ge₂H₆(g) → GeH₃* + GeH₃*", "note": "Its own record lists a doubt.", "r²SCAN+rVV10": -2.21, "HSE06-D3(BJ)": -2.43, "rev-vdW-DF2": -1.9, "RPBE": -1.27}, {"member": "SiHCl₃(g) → SiHCl₂* + Cl*", "r²SCAN+rVV10": -1.75, "HSE06-D3(BJ)": -2.0, "rev-vdW-DF2": -1.49, "RPBE": -0.67}, {"member": "SiH₂Cl₂(g) → SiH₂Cl* + Cl*", "r²SCAN+rVV10": -1.64, "HSE06-D3(BJ)": -1.83, "rev-vdW-DF2": -1.38, "RPBE": -0.8, "ωB97M-V on a cluster": -1.74}, {"member": "Si₂H₆(g) → SiH₃* + SiH₃*", "r²SCAN+rVV10": -2.22, "HSE06-D3(BJ)": -2.42, "rev-vdW-DF2": -1.9, "RPBE": -1.28, "ωB97M-V on a cluster": -2.39}], "agreement": {"margin": 0.03, "all methods but RPBE and ωB97M-V on a cluster": {"on_each_member's_sign": {"agree": 5, "disagree": 0}, "on_each_pair's_order": {"agree": 9, "disagree": 0, "too_close_to_tell": 1}}, "all methods": {"on_each_member's_sign": {"agree": 5, "disagree": 0}, "on_each_pair's_order": {"agree": 8, "disagree": 1, "too_close_to_tell": 1}}, "HSE06-D3(BJ) against r²SCAN+rVV10": {"on_each_member's_sign": {"agree": 5, "disagree": 0}, "on_each_pair's_order": {"agree": 9, "disagree": 0, "too_close_to_tell": 1}, "mean_difference": -0.166, "mean_absolute_difference_as_percent_of_the_mean_size": 10.7, "mean_absolute_difference_in_changes_between_members_as_percent_of_their_mean_size": 9.8}, "rev-vdW-DF2 against r²SCAN+rVV10": {"on_each_member's_sign": {"agree": 5, "disagree": 0}, "on_each_pair's_order": {"agree": 9, "disagree": 0, "too_close_to_tell": 1}, "mean_difference": 0.266, "mean_absolute_difference_as_percent_of_the_mean_size": 15.9, "mean_absolute_difference_in_changes_between_members_as_percent_of_their_mean_size": 5.5}, "RPBE against r²SCAN+rVV10": {"on_each_member's_sign": {"agree": 5, "disagree": 0}, "on_each_pair's_order": {"agree": 8, "disagree": 1, "too_close_to_tell": 1}, "mean_difference": 0.842, "mean_absolute_difference_as_percent_of_the_mean_size": 50.5, "mean_absolute_difference_in_changes_between_members_as_percent_of_their_mean_size": 23.8}, "ωB97M-V on a cluster against r²SCAN+rVV10": {"on_each_member's_sign": {"agree": 3, "disagree": 0}, "on_each_pair's_order": {"agree": 3, "disagree": 0}, "mean_difference": -0.113, "mean_absolute_difference_as_percent_of_the_mean_size": 7.8, "mean_absolute_difference_in_changes_between_members_as_percent_of_their_mean_size": 3.6}}}]}